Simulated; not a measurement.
{"formula": "LiLaBi2", "space_group": "P4/nmm", "property": "surface energy and work function", "of": {"face": "(0 0 1)", "termination": "half a plane of Bi, with La at 2.70 Å beneath it as cut"}, "method": {"name": "r²SCAN+rVV10 on a slab", "program": "dft", "known_error": "In our r²SCAN tests, work functions were 0.2 eV too low on average and up to 0.7 (37 faces of 16 crystals), and five elements' mean surface energies within 21% of measurement; compounds' are untested."}, "notes": ["The surface stress is rough: in our test on one face of a metal, it went from 0.8 to 1.9 N/m with the mesh and the thickness.", "The cut leaves half of one plane on each side, and a face that ends in a whole plane can have very different values.", "The cut breaks 19.8 La–Bi (3.51 Å) and 9.9 Bi–Bi (3.18 Å) bonds per nm², for the two new faces together.", "The slab is bare and stoichiometric. A learned potential (PET-OMat) chose its cut and starting positions, from which r²SCAN+rVV10 relaxed it. A reconstruction may have been missed, and no other thickness was tried.", "The values leave out spin–orbit coupling."], "caution": "Some of these results are doubtful; see the notes after them.", "values": {"surface_energy_J_per_m2": 0.95, "work_function_eV": null, "tensile_surface_stress_averaged_over_directions_N_per_m": 0.6, "outer_atoms_move_out_from_slab_middle_A": {"Bi": {"least": -0.23, "greatest": 0.14}}}, "structure": {"origin_choice": 2, "cell": {"a": 4.498, "c": 11.16}, "sites": [["Li", "2a", 0.75, 0.25, 0], ["La", "2c", 0.25, 0.25, 0.2583], ["Bi", "2b", 0.75, 0.25, 0.5], ["Bi", "2c", 0.25, 0.25, 0.8412]], "relaxed_in": "r²SCAN+rVV10", "starting_structure": "a calculated one from the Materials Project", "slab": {"atoms": 16, "thickness_A": 11.2, "surface_cell": {"a": 4.5, "b": 9.0, "gamma": 90.0}}}, "ground_state": {"method": "r²SCAN+rVV10", "program": "dft", "energy_above_hull_meV_per_atom": 0, "magnetic_order": "none"}, "notes_on_the_results": {"notes": ["The crystal has next to no gap, but the slab has one of 0.32 eV, and its Fermi level is taken at the middle of that. So its levels are unreliable, and aren't given as values.", "Another cut of this face gives 1.12 J/m², as the mean of its two sides."]}, "run_times": {"this_property": ["The learned potential PET-OMat, first guess at the structure, which DFT may not use (8 atoms): 13 s on 4 vCPUs (Intel Xeon).", "The learned potential PET-OMat, screening and relaxations of candidate slabs, 3 runs (at most 112 atoms): from 25 s (1 face) to 3.0 min (12 faces) on 16 vCPUs, summing to 4.0 min.", "r²SCAN+rVV10 relaxation in a fixed cell (24 atoms, 27 k-points, cell with vacuum, 6 steps): 52 s on 16 vCPUs (AMD EPYC).", "r²SCAN+rVV10 single point, 2 runs: 65 s (8 atoms, 988 k-points) and 74 s (24 atoms, 52 k-points, cell with vacuum) on 4 vCPUs.", "r²SCAN+rVV10 relaxation in a fixed cell, 3 runs (cell with vacuum): from 9 s (8 atoms, 81 k-points, 4 steps) to 43 s (24 atoms, 36 k-points, 7 steps) on 16 vCPUs (AMD EPYC), summing to 72 s.", "r²SCAN+rVV10 single point (8 atoms, 169 k-points, cell with vacuum): 22 s on 4 vCPUs (Intel Xeon).", "r²SCAN+rVV10 single point, 5 runs: from 10 s (8 atoms, 1,014 k-points) to 26 s (24 atoms, 65 k-points, cell with vacuum) on 16 vCPUs (AMD EPYC), summing to 86 s.", "r²SCAN+rVV10 single point with band energies (16 atoms, 91 k-points, bands at 26 k-points, cell with vacuum): 29 s on 16 vCPUs (Intel Xeon).", "Together these used 2.3 vCPU-hours.", "These runs were for 4 cuts of its faces together."]}}